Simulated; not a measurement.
{"formula": "Na2VCl6", "space_group": "P2_1/c", "property": "refractive index and optical absorption", "method": {"name": "r²SCAN+U by independent particles, moved to HSE06's gap, without excitons, local fields, phonons or spin–orbit coupling", "program": "dft", "known_error": "We have no test on magnets, and in our tests on 54 other crystals with direct gaps over 1.2 eV, it missed the refractive index measured below the gap by 3% on average."}, "notes": ["HSE06 can hold up moments and open a false gap in a compound that is really a metal, as many with one d electron or a mixed valence are.", "The onsets share the error of HSE06's gap. In our tests on 44 magnetic insulators of 3d metals, HSE06 missed the measured gap, mostly an edge of absorption, by 0.7 eV on average, and was usually too wide.", "Coordinates of k are in the reciprocal axes of the conventional cell.", "The remaining notes are on the crystal's structure and ground state.", "In our tests on five chlorides and bromides, the gap in r²SCAN with a U was up to 1.5 eV too narrow.", "r²SCAN+U can choose the wrong magnetic order, or give one to a crystal that really has none.", "A U can give moments to a compound with one d electron that really has none, as it does the metal SrVO₃, and VO₂, whose ions really pair."], "caution": "Some of these results are doubtful; see the notes after them.", "values": {"refractive_index_at_long_wavelengths": 1.92, "electronic_permittivity": 3.7, "refractive_index_at_589_nm": 2.06, "refractive_index_at_589_nm_by_polarisation": {"at 11° from a": 2.0, "at 21° from c": 2.07, "along b": 2.1}, "birefringence_at_long_wavelengths": 0.057, "birefringence_at_589_nm": 0.093, "abbe_number": null, "onset_of_direct_absorption_at_1_per_μm_eV": 2.54, "onset_above_band_gap_eV": 0.05, "onset_of_direct_absorption_at_10_per_μm_eV": 3.03, "direct_absorption_at_589_nm_per_μm": 0, "efficiency_of_an_ideal_solar_cell_0.5_μm_thick_by_direct_absorption_percent": 11.1}, "structure": {"cell": {"a": 6.545, "b": 6.868, "c": 11.089, "beta": 122.22}, "sites": [["Na", "4e", 0.3082, 0.0995, 0.7716], ["V", "2a", 0, 0, 0], ["Cl", "4e", 0.103, 0.0294, 0.2342], ["Cl", "4e", 0.219, 0.7156, 0.0586], ["Cl", "4e", 0.3446, 0.1811, 0.0565]], "relaxed_in": "r²SCAN+U (U = 1 eV on V)", "starting_structure": "a calculated one from the Alexandria database"}, "ground_state": {"method": "r²SCAN+U", "program": "dft", "energy_above_hull_meV_per_atom": 0, "magnetic_order": "ferromagnetic", "kind_of_order_is_decided_in_this_method": false}, "notes_on_the_results": {"notes": ["Every transition is moved up by 1.33 eV, which makes the least direct gap 2.53 eV, as in HSE06. The band gap in HSE06 is 2.49 eV, and without phonons nothing is absorbed between the two.", "The transition across r²SCAN+U's least direct gap, at a point near k = (0.5, 0.23, 0), is weak: its Kane energy 2|p|²/m is 0.01 eV, as a mean over polarisations. No transition at that point up to 3.0 eV higher has a mean Kane energy of 1 eV.", "The polarisations' onsets lie close together: their spread, from where one reaches 1 per μm to where all do, is 0.06 eV.", "Up to 10 eV, the mean ε₂, smoothed by 0.1 eV, has 5 peaks, of which the lowest in energy and the most prominent are 2.7 at 3.2 eV, 2.8 at 4.0 eV, 3.3 at 5.8 eV and 3.0 at 7.5 eV.", "The mean index rises by 0.2284 from 656 to 486 nm, for an Abbe number of 4.6, which doesn't count, since the crystal absorbs at or near those wavelengths.", "Sunlight (AM1.5G) offers 6.3 mA/cm² above the band gap of 2.49 eV, of which a film 500 nm thick on a mirror, with no reflection at its front, absorbs 5.5. With only the radiative loss of a perfect absorber with that gap, a film's efficiency would be 11.1%. That is as uncertain as the absorption near the edge.", "The shift exceeds the gap that it corrects, so the strength of the absorption near the edge is uncertain. Where that absorption is strong, the index is uncertain too, even at long wavelengths. In a magnet one shift for all transitions is crude, and those within an ion's own shell, which colour many such crystals, are missing.", "The remaining notes are on the crystal's structure and ground state.", "Learned potentials relaxed some other structures of this formula and put them higher, and DFT didn't calculate them, so one may still be lower.", "The magnetic order is undecided, since the lowest states are too close to rank with confidence.", "The gap depends on the order: in r²SCAN+U and on the same k-points, another state, with opposed spins and no net moment, has a gap that is 0.09 eV wider."]}, "run_times": {"this_property": ["HSE06 single point with band energies (18 atoms, 24 k-points, bands at 7 k-points, spin-polarised): 36 s on 16 vCPUs (AMD EPYC).", "r²SCAN+U single point with independent-particle optics (18 atoms, 96 k-points, 162 bands, k·p interpolation between the k-points, spin-polarised): 1.9 min on 16 vCPUs (Intel Xeon).", "r²SCAN+U single point with independent-particle optics (18 atoms, 96 k-points, 1 k-point for the optics, 37 empty bands, spin-polarised): 2.4 min on 16 vCPUs (Intel Xeon).", "Together these used 78 vCPU-minutes."]}}